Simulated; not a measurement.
{"formula": "K3Cu3P2", "space_group": "R-3m", "property": "shifts of the vibrations at Γ with pressure", "method": {"name": "harmonic modes at Γ, from force constants by perturbation theory in r²SCAN, in cells with 2% less and more volume, with the shape and atoms relaxed", "program": "The DFT code, with our own scripts for the modes and their slopes", "known_error": "In our tests on 14 insulators without moments, half of 62 measured slopes, all under 10 cm⁻¹ per GPa, were met within 0.4, and nine in ten within 1.1."}, "notes": ["A Grüneisen parameter is −d ln ν/d ln V, and a slope is that times the frequency over the bulk modulus, both at zero pressure and 0 K.", "In our tests, two codes' Grüneisen parameters differed by up to 0.15 for lines above 170 cm⁻¹, and mostly by up to 0.4 for those from 90 to 150, and none under 90 was compared. For a line near 90 cm⁻¹ that pressure softens fast, they were −5.9 and −4.4.", "Polar modes are taken at their transverse frequencies.", "The remaining notes are on the crystal's structure and ground state.", "The gap in r²SCAN is typically 20 to 30% too narrow, by our tests."], "values": {"highest_mode_slope_cm-1_per_GPa": 8.2, "highest_mode_gruneisen_parameter": 0.65, "least_gruneisen_parameter_of_modes_from_50_cm-1": 0.37, "modes": [{"frequency_cm-1": 79, "symmetry": "A2u", "allowed_in": "infrared", "gruneisen_parameter": 2.8, "slope_cm-1_per_GPa": 7.6, "kinetic_energy_and_motion": "K 71%, Cu 20%"}, {"frequency_cm-1": 84, "symmetry": "Eu", "allowed_in": "infrared", "gruneisen_parameter": 2.4, "slope_cm-1_per_GPa": 6.8, "kinetic_energy_and_motion": "K 79%, Cu 18%"}, {"frequency_cm-1": 87, "symmetry": "Eu", "allowed_in": "infrared", "gruneisen_parameter": 1.4, "slope_cm-1_per_GPa": 4.3, "kinetic_energy_and_motion": "Cu 92%"}, {"frequency_cm-1": 95, "symmetry": "A2u", "allowed_in": "infrared", "gruneisen_parameter": 2.0, "slope_cm-1_per_GPa": 6.6, "kinetic_energy_and_motion": "Cu 69%, K 27%"}, {"frequency_cm-1": 117, "symmetry": "A1u", "allowed_in": "neither Raman nor infrared", "gruneisen_parameter": 0.6, "slope_cm-1_per_GPa": 2.5, "kinetic_energy_and_motion": "Cu 100%"}, {"frequency_cm-1": 121, "symmetry": "A2u", "allowed_in": "infrared", "gruneisen_parameter": 2.1, "slope_cm-1_per_GPa": 8.8, "kinetic_energy_and_motion": "K 70%, Cu 19%"}, {"frequency_cm-1": 124, "symmetry": "Eu", "allowed_in": "infrared", "gruneisen_parameter": 0.9, "slope_cm-1_per_GPa": 4.0, "kinetic_energy_and_motion": "Cu 80%, P 19%"}, {"frequency_cm-1": 127, "symmetry": "Eg", "allowed_in": "Raman", "gruneisen_parameter": 1.4, "slope_cm-1_per_GPa": 6.2, "kinetic_energy_and_motion": "K 97%"}, {"frequency_cm-1": 140, "symmetry": "A1g", "allowed_in": "Raman", "gruneisen_parameter": 1.3, "slope_cm-1_per_GPa": 6.2, "kinetic_energy_and_motion": "K 100%"}, {"frequency_cm-1": 147, "symmetry": "Eu", "allowed_in": "infrared", "gruneisen_parameter": 1.7, "slope_cm-1_per_GPa": 8.6, "kinetic_energy_and_motion": "K 81%, Cu 16%"}, {"frequency_cm-1": 263, "symmetry": "Eg", "allowed_in": "Raman", "gruneisen_parameter": 0.47, "slope_cm-1_per_GPa": 4.2, "kinetic_energy_and_motion": "P 97%; stretches Cu–P"}, {"frequency_cm-1": 322, "symmetry": "Eu", "allowed_in": "infrared", "gruneisen_parameter": 0.37, "slope_cm-1_per_GPa": 4.0, "kinetic_energy_and_motion": "P 58%, Cu 42%; stretches Cu–P"}, {"frequency_cm-1": 331, "symmetry": "A1g", "allowed_in": "Raman", "gruneisen_parameter": 0.81, "slope_cm-1_per_GPa": 9.1, "kinetic_energy_and_motion": "P 100%; stretches Cu–P"}, {"frequency_cm-1": 371, "symmetry": "A2u", "allowed_in": "infrared", "gruneisen_parameter": 0.65, "slope_cm-1_per_GPa": 8.2, "kinetic_energy_and_motion": "P 59%, Cu 41%; stretches Cu–P"}], "bulk_modulus_GPa": 29, "percent_change_of_axes_for_1_percent_of_volume": {"a": 0.41, "c": 0.19}}, "structure": {"cell": {"a": 5.674, "c": 19.913}, "sites": [["K", "3a", 0, 0, 0], ["K", "6c", 0, 0, 0.4084], ["Cu", "9d", 0.5, 0, 0.5], ["P", "6c", 0, 0, 0.243]], "relaxed_in": "r²SCAN", "starting_structure": "a measured one from the Crystallography Open Database"}, "ground_state": {"method": "r²SCAN", "program": "dft", "energy_above_hull_meV_per_atom": 0, "magnetic_order": "none"}, "notes_on_the_results": {"notes": ["A separate calculation of its harmonic spectrum, by frozen waves, found no imaginary mode at its own wavevectors."]}, "run_times": {"this_property": ["r²SCAN relaxation in a fixed cell, 5 runs (8 atoms, 245 k-points): from 6 s (2 steps) to 10 s (3 steps) on 16 vCPUs (AMD EPYC), summing to 41 s.", "r²SCAN DFPT Γ-point phonons with their ground state, 3 runs (8 atoms, 108 k-points): 18 to 22 s each on 16 vCPUs (Intel Xeon), summing to 60 s.", "Together these used 27 vCPU-minutes."]}}